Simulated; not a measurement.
{"material": "amorphous Ti₅₁Nb₃₉Si₁₀ oxide", "nominal_atomic_percent": {"Nb": 12.21, "O": 68.7, "Si": 3.13, "Ti": 15.96}, "how_its_cells_were_made": "The learned potential PET-MAD-S 1.6 cooled 6 melts of about 98 atoms (starting temperature 3200 to 3600 K) at 70 to 79 K/ps, with its pressure corrected to DFT's, to 45% of their starting temperature, and then to 300 K in a few ps. VASP, in r²SCAN+rVV10 without spin, then relaxed each glass's atoms and volume at 0 K. Springs kept the hot anions from pairing. So fast a quench leaves more disorder than a real glass has, and the composition may really crystallise or unmix.", "cell": "Number 1 of 6. One cell's values scatter about the glass's.", "atoms_in_the_cell": {"Nb": 12, "O": 68, "Si": 3, "Ti": 16}, "structure": {"method": "A learned potential's quench, last relaxed in r²SCAN+rVV10 by our DFT code.", "cubic_cell_side_angstrom": 10.772, "positions_angstrom": {"Nb": [[3.84, 3.32, 6.74], [0.88, 6.85, 9.44], [3.82, 0.55, 10.01], [6.65, 2.97, 4.56], [4.02, 8.0, 7.56], [2.58, 2.49, 1.66], [9.35, 7.85, 4.65], [6.05, 6.71, 4.63], [6.93, 9.88, 4.6], [10.19, 8.36, 1.22], [0.84, 9.49, 6.05], [0.12, 4.84, 4.0]], "O": [[7.6, 6.52, 10.01], [0.86, 7.15, 0.75], [9.93, 7.4, 2.78], [6.74, 10.16, 2.56], [0.38, 0.74, 6.3], [6.38, 3.09, 10.53], [1.11, 3.25, 0.67], [2.63, 0.62, 0.88], [10.43, 4.62, 2.24], [3.25, 2.59, 10.32], [6.97, 2.51, 2.63], [2.66, 3.11, 3.63], [3.87, 9.43, 10.2], [1.33, 1.39, 2.76], [2.63, 8.36, 6.03], [8.73, 9.49, 3.91], [9.83, 8.87, 6.25], [7.52, 3.87, 7.92], [10.04, 0.33, 9.15], [4.8, 7.24, 9.18], [1.57, 10.54, 4.45], [8.29, 8.32, 1.03], [0.75, 2.46, 8.83], [1.35, 5.43, 5.48], [9.43, 5.79, 4.79], [7.26, 10.51, 6.38], [1.8, 5.9, 3.15], [7.33, 9.17, 8.96], [6.91, 6.78, 3.01], [8.26, 3.11, 5.24], [7.63, 1.24, 8.81], [2.1, 4.26, 7.71], [4.61, 2.44, 1.73], [8.48, 6.44, 7.47], [4.69, 3.71, 8.38], [2.34, 7.72, 8.83], [10.06, 8.0, 9.79], [6.16, 0.96, 4.33], [10.19, 4.19, 6.89], [7.54, 7.83, 5.41], [5.9, 8.19, 0.61], [8.0, 4.78, 1.22], [4.95, 6.94, 6.47], [0.6, 7.95, 4.69], [2.69, 1.97, 6.05], [5.56, 0.26, 0.58], [2.11, 5.43, 10.18], [5.21, 1.1, 8.74], [2.56, 8.61, 3.01], [6.83, 5.17, 5.45], [0.17, 3.07, 4.55], [9.23, 2.53, 10.57], [10.33, 5.16, 10.08], [5.45, 4.3, 3.46], [4.13, 6.57, 3.96], [3.79, 4.62, 5.51], [4.93, 9.58, 7.55], [0.45, 6.36, 7.7], [0.42, 9.8, 1.68], [1.05, 9.63, 7.83], [3.27, 4.49, 1.68], [2.55, 0.59, 8.73], [5.49, 8.78, 4.53], [3.89, 0.22, 2.99], [8.37, 0.11, 0.34], [5.63, 5.49, 1.02], [5.53, 2.64, 6.12], [3.55, 7.23, 0.86]], "Si": [[0.83, 4.97, 6.94], [4.52, 7.99, 10.58], [8.84, 1.1, 9.92]], "Ti": [[2.41, 7.46, 4.31], [2.13, 10.39, 2.58], [3.67, 4.72, 3.59], [0.71, 0.75, 8.15], [7.1, 6.48, 1.07], [1.42, 1.69, 4.73], [9.71, 4.11, 0.55], [8.41, 4.77, 6.66], [2.33, 6.02, 1.21], [5.45, 0.89, 2.44], [8.37, 7.56, 8.88], [6.17, 3.76, 1.41], [6.56, 10.52, 8.02], [6.28, 2.83, 8.78], [7.0, 9.79, 0.82], [1.86, 3.54, 9.69]]}}, "density": {"method": "The volume that VASP's r²SCAN+rVV10 gave after the learned potential's quench.", "known_error": "It was 4% from the measured density (root mean square) in 45 oxide glasses and dense films.", "g_per_cm3": 4.06}, "thermal_conductivity": {"method": "Calculated by the harmonic theory of Allen and Feldman, in r²SCAN+rVV10 without spin, by our plane-wave PAW DFT code. That relaxed the cell's atoms again at its volume, to 0.003 eV/Å, and found its force constants by perturbation theory, at 500 eV and Γ. They were interpolated to 4×4×4 wavevectors, with the long-ranged forces of the Born charges. A mode's diffusivity sums its couplings to the others by the heat flux, and we gave that sum's delta function a Gaussian's standard deviation of 1.2 meV, which is four spacings of the lower half of the modes. The modes have Bose–Einstein statistics, and the structure is frozen at every temperature. Anharmonicity, the long free paths of sound waves, any electrons' heat and a film's interfaces are left out.", "known_error": "It usually reads low, and it failed its check on films. For about 55 bulk oxide glasses at room temperature, it gave a median 0.8 of the measured value, and 0.65 to 1.1 for eight in ten. About a quarter of those were measured as diffusivities, which we multiplied by our own heat capacities. For 19 oxide and nitride films the median was 0.8 too, but that range was 0.5 to 1.6, and it predicted the changes between one laboratory's films no better than assuming none. In–Zn and In–Ga–Zn oxides read 0.45 to 0.75, and no oxide of Hf or Zr could be checked. Other temperatures are nearly unchecked, and the cold values can be much lower still, as Si₃N₄'s was at 100 K.", "at_300_k_w_per_m_k": 0.983, "along_x_y_and_z_at_300_k_w_per_m_k": [0.962, 0.924, 1.06], "by_temperature_w_per_m_k": {"100 K": 0.476, "150 K": 0.668, "200 K": 0.806, "250 K": 0.908, "300 K": 0.983, "400 K": 1.08, "500 K": 1.14, "600 K": 1.17}}, "dielectric_response": {"method": "Perturbation theory in r²SCAN+rVV10 by our DFT code, on a shifted 2×2×2 mesh, with the ions' part from the harmonic modes at Γ. One soft mode can dominate that part in a cell.", "known_error": "These weren't themselves checked against measurements. In 356 oxide cells both constants were a median 2% above those of a method in VASP, whose static constant erred by about 25% against measured oxides. That one was 1.6 to 1.8 times too high for five of nine films with much La or Zr, and only 0.4 to 0.6 of the four highest measured constants, those of Nb₂O₅, SrTa₂O₆, LaLuO₃ and a bismuth borate.", "electronic_dielectric_constant": 4.82, "static_dielectric_constant": 23.7, "mean_born_charges_e": {"Nb": 6.03, "O": -2.49, "Si": 4.3, "Ti": 5.26}}, "run_times": ["r²SCAN+rVV10 relaxation, perturbation theory with a field and Allen–Feldman sums in our DFT code (99 atoms): 551 s on 16 vCPUs (AMD EPYC)."]}